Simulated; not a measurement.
{"formula": "FrClF4", "space_group": "C2/c", "property": "spin–orbit splittings at the band edges", "method": {"name": "r²SCAN with spin–orbit coupling", "program": "dft", "known_error": "In our tests on 11 semiconductors with no atom heavier than tellurium, r²SCAN's split-off energies were typically 5% under the measured ones (in Carrier and Wei, arXiv:cond-mat/0403409), while its gaps are usually too narrow, and its spin splittings have had only one test against measurement (Sakano et al., arXiv:1205.3005)."}, "notes": ["The bands, and so the gap, were made self-consistent with spin–orbit coupling, with no atom moved.", "The crystal has an inversion, which with time reversal keeps every level twofold, so no band's spins are split.", "Coordinates of k are in the reciprocal axes of the conventional cell.", "The remaining notes are on the crystal's structure and ground state.", "Nearly all the compounds of Fr from which the hull is built are copies of like elements' compounds, so a missing competing phase is likelier than usual.", "The gap of a halide in r²SCAN is typically 25 to 35% too narrow, by our tests."], "values": {"r²SCAN_gap_without_the_coupling_eV": 4.21, "r²SCAN_gap_with_the_coupling_eV": 4.21, "valence_top_at": "zone-boundary point k = (1, 0, 0)", "conduction_bottom_at": "near k = (0, 0.25, 0)", "valence_spin_splitting_meV": 0, "valence_spin_splitting_coefficient_α_eV_Å": 0, "conduction_spin_splitting_meV": 0, "conduction_spin_splitting_coefficient_α_eV_Å": 0}, "structure": {"cell": {"a": 11.024, "b": 5.689, "c": 8.752, "beta": 109.63}, "sites": [["Fr", "4e", 0, 0.2039, 0.25], ["Cl", "4c", 0.25, 0.25, 0], ["F", "8f", 0.0781, 0.3072, 0.9347], ["F", "8f", 0.2253, 0.0105, 0.606]], "relaxed_in": "r²SCAN", "starting_structure": "a guess, made by putting other elements into another crystal's structure, with its cell estimated from like compounds, by learned potentials and a fit to DFT's volumes"}, "ground_state": {"method": "r²SCAN", "program": "dft", "energy_above_hull_meV_per_atom": 0, "magnetic_order": "none"}, "notes_on_the_results": {"notes": ["Without the coupling, neither edge is a threefold level that lies clear of the other bands, so no split-off energy is given."]}, "run_times": {"this_property": ["r²SCAN+SOC single point with band energies (12 atoms, 48 k-points, with a search for the band edges over many further k-points): 6.4 min on 16 vCPUs (Intel Xeon)."]}}